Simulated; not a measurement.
{"formula": "K2Sn2O3", "space_group": "I2_13", "property": "dielectric response", "method": {"name": "r²SCAN perturbation theory, at 0 K", "program": "dft", "known_error": "In our tests against measurements, in r²SCAN, electronic permittivities of main-group and closed-shell compounds were typically 4% too high (65 crystals), and static ones under 20 were 4% off (85, mostly measured at room temperature)."}, "notes": ["The indices and the reflectance, at normal incidence, hold well below the gap and above the vibrations, and the polarisability is by Clausius and Mossotti's relation.", "Tensors have x along a and y in the plane of a and b, and a Born tensor is that of the atom at its site's listed position, with a row for each direction of the field.", "The listed frequencies are harmonic, at Γ and transverse, with each degenerate set given once. Stability away from Γ wasn't calculated.", "The static permittivity is for a cell that keeps its shape, so it leaves out any part from a piezoelectric strain.", "The values leave out spin–orbit coupling.", "The remaining notes are on the crystal's structure and ground state.", "The gap in r²SCAN is typically 20 to 30% too narrow, by our tests."], "caution": "Some of these results are doubtful; see the notes after them.", "structure": {"cell": {"a": 8.362}, "sites": [["K", "8a", 0.0093, 0.0093, 0.0093], ["Sn", "8a", 0.2449, 0.2449, 0.2449], ["O", "12b", 0.2668, 0, 0.25]], "relaxed_in": "r²SCAN", "starting_structure": "a calculated one from the Materials Project"}, "values": {"static_permittivity": 8.85, "electronic_permittivity": 4.58, "ionic_permittivity": 4.27, "refractive_index": 2.14, "principal_refractive_indices": [2.141, 2.141, 2.141], "birefringence": 0.0, "reflectance_below_the_gap": 0.132, "electronic_polarisability_Å3_per_formula_unit": 19.0, "static_permittivity_tensor": [[8.85, 0, 0], [0, 8.85, 0], [0, 0, 8.85]], "electronic_permittivity_tensor": [[4.58, 0, 0], [0, 4.58, 0], [0, 0, 4.58]], "born_charges_e": [{"site": "K", "mean": 1.17, "tensor": [[1.17, -0.02, -0.06], [-0.06, 1.17, -0.02], [-0.02, -0.06, 1.17]]}, {"site": "Sn", "mean": 2.31, "tensor": [[2.31, 0.01, -0.21], [-0.21, 2.31, 0.01], [0.01, -0.21, 2.31]]}, {"site": "O", "mean": -2.32, "tensor": [[-1.17, 0, 0], [0, -4.74, -0.25], [0, 0.83, -1.03]]}], "infrared_active_frequencies_cm-1": [79, 95, 114, 128, 135, 197, 208, 290, 531, 657], "permittivity_that_each_adds": [0.0, 0.11, 0.01, 0.03, 1.49, 0.43, 0.11, 0.52, 1.18, 0.38], "other_optical_frequencies_cm-1": [117, 117, 183, 186, 231, 261], "highest_polar_longitudinal_frequency_cm-1": 701}, "ground_state": {"method": "r²SCAN", "program": "dft", "energy_above_hull_meV_per_atom": 0, "magnetic_order": "none"}, "notes_on_the_results": {"notes": ["The k-mesh may be coarse for the vibrations. It wasn't refined further, since a small error in their forces would change the static permittivity by under 4%.", "Of the 4.27 that the ions add to the mean permittivity, 1.49 comes from the vibration at 135 cm⁻¹ (kinetic energy 75% K, 14% Sn and 12% O), 1.18 from that at 531 cm⁻¹ (93% O) and 0.52 from that at 290 cm⁻¹ (91% O). The lowest vibration that adds 0.1 or more is at 95 cm⁻¹ (59% O, 25% K and 17% Sn), and adds 0.11. The polar vibrations' mean frequency, weighted by what each adds and taken over inverse squares, is 188 cm⁻¹.", "The lowest optical vibration's kinetic energy is 84% Sn and 15% O, and the highest one's 95% O."]}, "run_times": {"this_property": ["r²SCAN DFPT Γ-point phonons, permittivity and Born charges with their ground state (14 atoms, 4×4×4 k-mesh, further k-points of its own for the field's response): 67 s on 16 vCPUs (Intel Xeon)."]}}